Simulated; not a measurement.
{"formula": "Mg6GaSn2", "space_group": "Immm", "property": "Mössbauer parameters", "of": {"nucleus": "119Sn"}, "method": {"name": "r²SCAN", "program": "dft", "known_error": "In our tests its isomer shifts missed 27 measured ones by 0.12 mm/s on average, and its splittings were typically a quarter off, and too large for tin(II)."}, "notes": ["The parameters are for atoms at rest. Velocities are for the γ ray of 23.87 keV. The splitting has the sign of eQVzz, for the excited level's tabulated quadrupole moment Q of −132 mb (Stone, IAEA, INDC(NDS)-0833, 2021).", "The isomer shift is against CaSnO₃ or SnO₂, from the density at the nucleus by a straight line that is fitted to the measured shifts of 27 sites. How well it ranks similar crystals hasn't been tested.", "Spin–orbit coupling is left out, which can move the gradients at and beside Sn. In our tests it moved some heavy elements' by next to nothing, and Bi's in Bi₂Se₃ by over half."], "values": {"sites": {"Sn": {"isomer_shift_mm_per_s": 1.82, "quadrupole_splitting_mm_per_s": 0.16, "Vzz_1e21_V_per_m2": -1.92, "asymmetry": 0.39, "Vzz_axis": "along a"}}}, "structure": {"cell": {"a": 4.702, "b": 6.666, "c": 14.146}, "sites": [["Mg", "4g", 0, 0.2349, 0], ["Mg", "8l", 0, 0.2587, 0.3406], ["Ga", "2b", 0, 0.5, 0.5], ["Sn", "4j", 0.5, 0, 0.3336]], "relaxed_in": "r²SCAN", "starting_structure": "a calculated one, made by putting other elements into a structure from the Materials Project or the Crystallography Open Database and relaxing it with the learned potential PET-OMat"}, "ground_state": {"method": "r²SCAN", "program": "dft", "energy_above_hull_meV_per_atom": 22, "magnetic_order": "none"}, "notes_on_the_results": {"notes": ["At Sn, a coarser mesh of k-points changes the quadrupole splitting by 0.01 mm/s.", "By Löwdin's projections, Sn's valence shell holds 1.72 s and 4.54 p electrons, of which the p orbital along the axis of Vzz holds 1.52 electrons, and the two across it 1.51 each on average. These counts move charge from anions to cations, so they compare only between sites with like neighbours, and to about 0.03 electron. In our tests an imbalance of under 0.2 electron followed the gradient poorly. In a few test crystals an s electron was worth about +3.6 mm/s of shift, and a p electron −0.4."]}, "run_times": {"this_property": ["r²SCAN single point with electric field gradients, 2 runs (9 atoms): 9 s (960 k-points) and 19 s (2,000 k-points) on 16 vCPUs (AMD EPYC).", "r²SCAN single point (9 atoms, 432 k-points): 21 s on 4 vCPUs (AMD EPYC).", "Together these used 8.9 vCPU-minutes."]}}